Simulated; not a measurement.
{"formula": "NaTaO3", "space_group": "P4/mbm", "property": "phonon spectrum", "method": {"name": "harmonic phonons by finite displacements in r²SCAN", "program": "Our DFT code for the forces and phonopy 4.13 for the interpolation, with our own scripts for the force constants and sums", "known_error": "In our tests of r²SCAN, 11 of 136 crystals with a measured structure had an imaginary mode, and in 7 crystals whose lowest mode was at 20i to 73i cm⁻¹, VASP's lay within 9 cm⁻¹ of it."}, "notes": ["The force constants are from frozen waves at 7 distinct wavevectors, on a superlattice that is at least 13 Å across.", "The LO–TO splitting is from Born charges and ε∞ found by perturbation theory in our DFT code with r²SCAN.", "The zone's boundary is listed only where a wave doubles the cell.", "The dispersion's lines are in the reciprocal axes of the conventional cell, and run from Γ up to the wave that doubles the primitive cell. A point with * is interpolated, which is least sure for the lowest branches, and can make a real mode imaginary. At ζ = 0 the longitudinal modes have their shift for that direction.", "A negative frequency is an imaginary one.", "The values leave out spin–orbit coupling.", "The remaining notes are on the crystal's structure and ground state.", "A real form can lie above another if it is made at high pressure or temperature. DFT can also misrank two forms, as r²SCAN puts rutile above anatase, and hcp Co above bcc.", "The gap in r²SCAN is typically 20 to 30% too narrow, by our tests.", "With spin–orbit coupling a gap in r²SCAN is usually too narrow, so it needn't be nearer the real one than the gap without."], "caution": "Some of these results are doubtful; see the notes after them.", "values": {"has_imaginary_modes": true, "most_imaginary_frequency_cm-1": -95, "most_imaginary_at": "Z", "highest_frequency_cm-1": 962, "optical_frequencies_at_gamma_cm-1": [-17, -17, 56, 87, 132, 132, 144, 144, 152, 176, 182, 182, 234, 242, 267, 267, 318, 318, 364, 364, 461, 532, 564, 564, 581, 654, 921], "frequencies_at_zone_boundary_cm-1": {"Z": [-95, -95, 59, 59, 113, 113, 158, 158, 166, 166, 177, 200, 210, 235, 253, 269, 298, 298, 308, 308, 423, 434, 434, 453, 539, 539, 610, 629, 905, 962], "A": [-75, -75, 58, 58, 107, 107, 143, 143, 146, 146, 224, 224, 236, 236, 304, 304, 336, 336, 363, 363, 402, 402, 442, 442, 514, 514, 635, 635, 934, 934], "X": [52, 52, 98, 98, 117, 117, 153, 153, 163, 163, 166, 166, 229, 229, 261, 261, 281, 281, 291, 291, 312, 312, 438, 438, 560, 560, 610, 610, 885, 885], "M": [57, 57, 57, 57, 123, 123, 141, 141, 160, 160, 165, 165, 178, 178, 186, 186, 287, 287, 324, 324, 340, 340, 440, 440, 542, 542, 558, 558, 882, 882], "R": [107, 107, 113, 113, 119, 119, 136, 136, 169, 169, 170, 170, 212, 212, 277, 277, 287, 287, 394, 394, 404, 404, 432, 432, 587, 587, 610, 610, 934, 934]}, "dispersion_cm-1": {"(ζ, 0, 0)": {"ζ = 0": [-17, 0, 0, 0, 56, 87, 108, 132, 143, 144, 152, 176, 180, 182, 234, 242, 252, 267, 318, 318, 356, 364, 411, 461, 532, 564, 581, 654, 845, 921], "ζ = 1/4*": [45, 49, 67, 76, 98, 107, 144, 146, 147, 158, 163, 174, 179, 202, 249, 251, 267, 269, 290, 308, 342, 350, 419, 454, 542, 574, 575, 644, 858, 911], "ζ = 1/2": [52, 52, 98, 98, 117, 117, 153, 153, 163, 163, 166, 166, 229, 229, 261, 261, 281, 281, 291, 291, 312, 312, 438, 438, 560, 560, 610, 610, 885, 885]}, "(ζ, ζ, 0)": {"ζ = 0": [-17, 0, 0, 0, 56, 87, 108, 132, 143, 144, 152, 176, 180, 182, 234, 242, 252, 267, 318, 318, 356, 364, 411, 461, 532, 564, 581, 654, 845, 921], "ζ = 1/4*": [40, 41, 58, 97, 114, 127, 139, 154, 155, 159, 167, 172, 173, 182, 246, 264, 268, 272, 289, 305, 320, 353, 426, 450, 548, 553, 571, 623, 880, 897], "ζ = 1/2": [57, 57, 57, 57, 123, 123, 141, 141, 160, 160, 165, 165, 178, 178, 186, 186, 287, 287, 324, 324, 340, 340, 440, 440, 542, 542, 558, 558, 882, 882]}, "(0, 0, ζ)": {"ζ = 0": [-17, -17, 0, 0, 0, 56, 132, 132, 144, 144, 152, 174, 182, 182, 234, 242, 267, 267, 318, 318, 364, 364, 400, 461, 532, 564, 564, 654, 869, 921], "ζ = 1/4*": [41, 41, 92, 92, 108, 108, 142, 142, 142, 165, 183, 183, 191, 195, 239, 243, 251, 251, 309, 309, 412, 412, 412, 457, 558, 558, 591, 638, 905, 945], "ζ = 1/2": [-95, -95, 59, 59, 113, 113, 158, 158, 166, 166, 177, 200, 210, 235, 253, 269, 298, 298, 308, 308, 423, 434, 434, 453, 539, 539, 610, 629, 905, 962]}}, "density_of_states": {"bin_width_cm-1": 50, "percent_of_modes": [1, 8, 16, 16, 9, 9, 7, 5, 8, 1, 2, 6, 5, 0, 0, 0, 0, 2, 4, 0], "percent_imaginary": 0.8}, "mean_frequency_cm-1": null, "zero_point_energy_meV_per_atom": null, "vibrational_entropy_J_per_K_mol_atoms": null, "isochoric_heat_capacity_J_per_K_mol_atoms": null}, "structure": {"cell": {"a": 5.48, "c": 3.955}, "sites": [["Na", "2c", 0, 0.5, 0.5], ["Ta", "2a", 0, 0, 0], ["O", "2b", 0, 0, 0.5], ["O", "4g", 0.1984, 0.6984, 0]], "relaxed_in": "r²SCAN", "starting_structure": "a measured one from the Crystallography Open Database"}, "ground_state": {"method": "r²SCAN", "program": "our DFT code", "energy_above_hull_meV_per_atom": 8, "magnetic_order": "none"}, "notes_on_the_results": {"notes": ["There are imaginary modes at 3 of the 7 wavevectors that were calculated. The lowest calculated mode is 95i cm⁻¹ at Z. It has 94% of its kinetic energy on O. O moves furthest. So the crystal would distort at 0 K, unless zero-point motion prevents it. Heat can make such a structure stable, which harmonic phonons can't show.", "The optical frequencies at Γ are without the shift of the longitudinal modes, which takes none above the highest.", "The sums over the modes don't count as values, since they need every mode to be real. With every imaginary mode, which is 0.8% of all, taken as a real one of the same size, the sums over the zone give a mean frequency of 316 cm⁻¹, a zero-point energy of 58.9 meV per atom, and at 298 K an entropy of 23.6 and a heat capacity of 20.0 J/(K·mol of atoms). The lowest gap in the spectrum runs from 461 to 514 cm⁻¹.", "The remaining notes are on the crystal's structure and ground state.", "The crystal lies 8 meV per atom above another structure of this formula, a measured one (COD 2310716) in space group Pnma."]}, "run_times": {"this_property": ["Our DFT code, r²SCAN single point, 27 runs: from 10 s (10 atoms, 128 k-points) to 44 s (20 atoms, 64 k-points) on 4 vCPUs (Intel Xeon), summing to 16 min.", "Our DFT code, r²SCAN single point, 9 runs (40 atoms, 32 k-points): 12 to 40 s each on 16 vCPUs, summing to 3.9 min.", "Our DFT code, r²SCAN DFPT permittivity and Born charges with their ground state (10 atoms, 72 k-points, further k-points of its own for the field's response): 39 s on 4 vCPUs (Intel Xeon).", "phonopy, phonon spectrum and thermal properties from given force constants (10 atoms): 2 s on 4 vCPUs (AMD EPYC).", "phonopy, phonon density of states from given force constants (10 atoms): 2 s on 4 vCPUs (AMD EPYC).", "phonopy, phonon dispersion from given force constants (10 atoms): 1 s on 4 vCPUs (AMD EPYC).", "Together these used 2.2 vCPU-hours."]}}